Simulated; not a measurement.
{"formula": "Cu2MgSiS4", "space_group": "I-42m", "property": "point defect", "of": {"defect": "S vacancy"}, "method": {"name": "HSE06 supercell at one k-point, with the atoms held where r²SCAN left them after a search in PBEsol, and corrected for its size", "program": "VASP 6.6.1, with our DFT code for the band gap and the permittivities, and pydefect 0.10.1 for the correction", "known_error": "Seven anion vacancies' levels were 0.5 eV from measured ones on average."}, "notes": ["Only the nearest neighbours are listed, so longer bonds may be left out.", "The remaining notes are on the crystal's structure and ground state.", "r²SCAN puts Cu's and Ag's filled d levels too high, so such a compound's gap is typically 0.6 to 1.1 eV too narrow, and can close."], "caution": "Some of these results are doubtful; see the notes after them.", "values": {"host_band_gap_eV": 2.98, "stable_charges": [2, 0, -1, -2], "transition_levels": [{"charges": "+2/0", "above_valence_band_eV": 0.47, "below_conduction_band_eV": 2.5}, {"charges": "0/-1", "above_valence_band_eV": 2.43, "below_conduction_band_eV": 0.55}, {"charges": "-1/-2", "above_valence_band_eV": 2.54, "below_conduction_band_eV": 0.43}]}, "structure": {"cell": {"a": 5.391, "c": 10.228}, "sites": [["Cu", "4d", 0, 0.5, 0.25], ["Mg", "2a", 0, 0, 0], ["Si", "2b", 0, 0, 0.5], ["S", "8i", 0.2249, 0.2249, 0.3742]], "relaxed_in": "r²SCAN", "starting_structure": "a calculated one from the Open Quantum Materials Database"}, "ground_state": {"method": "r²SCAN", "program": "our DFT code", "energy_above_hull_meV_per_atom": 3, "magnetic_order": "none"}, "notes_on_the_results": {"notes": ["Charges from +2 to −4 were calculated, in a supercell of 48 atoms whose images lie 9.9 Å apart. There, at one mean-value k-point, away from Γ, VASP relaxed 19 defect structures with PBEsol, and then, with r²SCAN, the best at each charge that the defect held. A relaxation stops, often at its first step in the second functional, once it is predicted to gain under 4 meV more in the first or 8 meV in the second, and that gain is counted. One that runs out of steps may have up to 50 meV left. The size correction (after Kumagai and Oba) uses a static permittivity of 8.2.", "VASP then ran HSE06 on five of the defect's structures and on the perfect cell, with the atoms held. Those are the states that were stable in r²SCAN or might become so, and the hybrid hasn't tested any other charge. The valence-band top is the perfect cell's highest level, moved by r²SCAN's step from its k-point to the true top, and the gap of 3.0 eV is HSE06's by our DFT code.", "As the Fermi level rises through the gap, the defect's charge goes from +2 to 0, then −1, then −2. (+2/0) lies 0.47 eV above the valence-band top and 2.50 eV below the conduction-band bottom. It takes more than one electron at once (negative U), and there the charge +1 lies 0.39 eV higher. (0/−1) lies 2.43 eV above the valence-band top and 0.55 eV below the conduction-band bottom. (−1/−2) lies 2.54 eV above the valence-band top and 0.43 eV below the conduction-band bottom.", "Counting from the valence-band top, the study from r²SCAN's energies, in the same gap, has (+2/0) at 0.58 eV; (0/−1) at 2.38 eV; (−1/−2) at 2.55 eV.", "At a charge of +2, one Mg atom nearby moves 1.0 Å away from the site, and then has 3 S at 2.40 Å. At a charge of 0, its nearest Si (at first 2.14 Å away) moves about 0.3 Å inwards, its 2 nearest Cu (at first 2.30 Å away) move about 0.55 Å outwards, and its nearest Mg (at first 2.46 Å away) moves about 0.45 Å inwards. At a charge of −1, with one unpaired electron and 56% of the atoms' spin on one Si and two Cu, its nearest Si (at first 2.14 Å away) moves about 0.25 Å inwards, its 2 nearest Cu (at first 2.30 Å away) move about 0.6 Å inwards, and its nearest Mg (at first 2.46 Å away) moves about 0.55 Å inwards. At a charge of −2, one Mg atom nearby moves 1.0 Å towards the site, and then has 3 S at 2.66 to 2.84 Å, 1 Si at 2.76 Å and 2 Cu at 2.77 Å.", "The charge −1 is stable by only 0.05 eV, which is within this method's error, so it may not be stable at all. HSE06 often makes so wide a gap too narrow, by a few tenths of an eV or, in the widest, by over 2 eV, so levels may lie further from one edge or both than is given, and one just inside the true gap may be missed."]}, "run_times": {"this_property": ["Our DFT code, r²SCAN single point (8 atoms, 75 k-points): 7 s on 4 vCPUs (Intel Xeon).", "Our DFT code, HSE06 single point with band energies (8 atoms, 75 k-points, bands at 4 k-points): 22 s on 16 vCPUs (Intel Xeon).", "Our DFT code, r²SCAN single point with band energies (8 atoms, 147 k-points, bands at 4 k-points): 7 s on 4 vCPUs (Intel Xeon).", "Our DFT code, r²SCAN DFPT Γ-point phonons, permittivity and Born charges with their ground state (8 atoms, 5×5×5 k-mesh, further k-points of its own for the field's response): 21 s on 16 vCPUs (AMD EPYC).", "pydefect, finite-size charge corrections, 26 runs: 2 to 3 s each on 4 vCPUs, summing to 61 s.", "Its runs, timed or not, include those on the perfect crystal, and the semilocal search for the defect's structures."]}}